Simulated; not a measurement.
{"formula": "CuVO3", "space_group": "Cm", "property": "elastic stiffness", "method": {"name": "r²SCAN, from the stresses under strains of about 1% with the atoms relaxed, at 0 K", "program": "dft", "known_error": "In our tests of r²SCAN on semiconductors and insulators without moments, the bulk modulus was typically 6% from the measured one (167 crystals), and the shear modulus 4%, mostly too high (57)."}, "notes": ["The constants are the independent ones, in Voigt's notation, with x along a and y in the plane of a and b.", "The first three moduli are a polycrystal's, as Hill's means of Reuss's and Voigt's bounds, and they give the sound speeds and the Debye temperature. The hydrostatic bulk modulus is a single crystal's, in the limit of zero pressure. The minimum conductivity is Cahill's estimate of what vibrations alone would carry in the same solid fully disordered, at high temperature, and isn't the crystal's.", "An elastically stable crystal can still have unstable vibrations.", "The remaining notes are on the crystal's structure and ground state.", "r²SCAN binds monovalent Cu in oxides too weakly against divalent Cu and the metal, by about 0.1 eV for each Cu atom in our test against measurement. So it makes Cu₂O unstable against CuO and Cu, though the real one is stable.", "r²SCAN puts Cu's and Ag's filled d levels too high, so such a compound's gap is typically 0.8 to 1.5 eV too narrow, and can close."], "caution": "Some of these results are doubtful; see the notes after them.", "structure": {"cell": {"a": 10.752, "b": 3.154, "c": 4.586, "beta": 110.37}, "sites": [["Cu", "2a", 0, 0, 0], ["V", "2a", 0.3313, 0, 0.3784], ["O", "2a", 0.1842, 0, 0.1037], ["O", "2a", 0.4471, 0, 0.2086], ["O", "2a", 0.853, 0, 0.5942]], "relaxed_in": "r²SCAN", "starting_structure": "a calculated one from the Materials Project"}, "values": {"bulk_modulus_GPa": 18.6, "shear_modulus_GPa": 12.3, "young_modulus_GPa": 30.2, "poisson_ratio": 0.23, "elastically_stable": true, "elastic_constants_GPa": {"C11": 43.2, "C12": 16.4, "C13": 1.2, "C22": 125, "C23": 8.9, "C33": 16.9, "C44": 17.5, "C55": 3.8, "C66": 15.9, "C15": 6.3, "C25": -5.0, "C35": 0.9, "C46": -10.0}, "density_g_per_cm3": 3.7, "hydrostatic_bulk_modulus_GPa": 10.8, "bulk_modulus_bounds_GPa": [10.8, 26.5], "shear_modulus_bounds_GPa": [6.5, 18.0], "universal_anisotropy_index": 10, "bulk_over_shear_modulus": 1.52, "young_moduli_along_x_y_z_GPa": [27.3, 93.6, 15.6], "linear_compressibilities_along_x_y_z_per_TPa": [34.1, -4.02, 63.0], "longitudinal_sound_speed_km_per_s": 3.07, "transverse_sound_speed_km_per_s": 1.82, "mean_sound_speed_km_per_s": 2.02, "debye_temperature_K": 246, "minimum_lattice_thermal_conductivity_W_per_m_K": 0.63}, "ground_state": {"method": "r²SCAN", "program": "dft", "energy_above_hull_meV_per_atom": 49, "magnetic_order": "none"}, "notes_on_the_results": {"notes": ["The crystal is so anisotropic that its polycrystal's moduli are only a rough guide.", "The remaining notes are on the crystal's structure and ground state.", "The crystal lies 49 meV per atom above another structure of this formula, one from the Materials Project in space group R-3."]}, "run_times": {"this_property": ["r²SCAN relaxation in a fixed cell for the elastic constants, 5 runs (5 atoms, 243 k-points): from 7 s (1 step) to 30 s (6 steps) on 4 vCPUs, summing to 2.0 min.", "r²SCAN relaxation in a fixed cell for the elastic constants, 4 runs (5 atoms, 243 k-points): from 6 s (5 steps) to 21 s (6 steps) on 16 vCPUs, summing to 51 s.", "Together these used 22 vCPU-minutes."]}}